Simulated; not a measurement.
{"property": "capture of carriers at a defect's level", "host": "β-Si₃N₄", "formula": "Si3N4", "space_group": "P6_3/m", "defect": "C on a site of Si next to Hf on a site of Si", "symbol": "C_Si–Hf_Si", "level": "(+1/0)", "method": "Every value is calculated by DFT, and not measured, in our plane-wave PAW DFT code. Each is under its method's name: the screened hybrid HSE06; DD-r²SCAN, which is r²SCAN with a share of 1/ε∞ = 0.248 of unscreened exact exchange; the middle-range hybrid HISS; or plain r²SCAN, whose gap is too narrow. The cell has 168 sites, on r²SCAN's lattice, with one mean-value k-point and smooth cutoffs centred on 480 eV (HSE06 and HISS) and 510 eV (DD-r²SCAN and r²SCAN). Each charge's start came from a search of many sites, shapes and spins in r²SCAN and HSE06, on an earlier build. HSE06 relaxed those starts. To find two states that a downhill path joins, one charge's structure is then given the other charge and relaxed. Each method relaxed both states at those spins, and followed each along the line through the minima, with closed shells kept unpolarised. Lower electronic states were searched for at both minima's structures, and not at the other points. The points take a looser SCF tolerance than the default, which moved a test's energy by under 0.2 meV. Where the carrier leaves its orbital on the defect, the difference of the two curves is extended as a straight line. Levels have Kumagai and Oba's correction (Phys. Rev. B 89, 195205), and count from that method's own band edges. The ions beyond the cell are added, as a second vibration that a point charge displaces, to the relaxation energies, Huang–Rhys factors, light, barriers and cross-sections. Cross-sections follow Alkauskas, Yan and Van de Walle (Phys. Rev. B 90, 075202), on each method's anharmonic curves. All take HSE06's electron–phonon coupling with the bands within 26 meV of the edge, uncorrected for the cell's charge, and a point charge's Sommerfeld factor at HSE06's harmonic mean mass. That analysis is by our own code. There is no spin–orbit coupling, dispersion term, vibrational entropy or narrowing of the gap by vibrations.", "lab_check": {"result": "This kind missed most of the marks that were set before it was compared with measurements. Only its levels passed. The figures are HSE06's, mostly for Si, Ge and GaN, and no gate oxide or silicon nitride was checked.", "levels": "Passed in HSE06 and DD-r²SCAN, and missed in the other two. 55 of 57 were found, and missed by 0.13 eV on average (10% of the gap), and by up to 0.67. DD-r²SCAN's missed by 0.13, HISS's by 0.18 and r²SCAN's by 0.28. Differences within a host missed by 0.14 eV, which is 90% of their mean size, though those over 0.2 eV had the right sign in 93% of pairs. The only three in oxides (Ga₂O₃ and ZnO) were all about 0.4 eV too shallow (34 to 71% of their depth). HSE06's gaps of GaN and AlN are 8% too narrow, and the other hybrids' 5 to 16% too wide. Oxides' gaps may be further off.", "relaxation_energies": "Missed. 20 were too large by 0.17 eV on average (53% of the measured mean), as an offset and not a factor, and the other hybrids' were larger still. In GaN about 0.07 eV of that comes from how the measured ones are defined. Changes within a host were good to 28%, and those over 0.1 eV had the right sign in 96% of pairs. Ten phonon energies were 37% too low, largely as they leave out the ions beyond the cell.", "light": "Missed. All 16 energies were too low, by 0.45 eV on average (17%; DD-r²SCAN's missed by 12% and HISS's by 11%) and by up to 1.3 in ZnO, though changes over 0.2 eV within a host all had the right sign. Ten widths in GaN were within 11% on average, but their order was unreliable.", "cross_sections": "Missed badly. 30 of 44 got a value. The 16 that release under three times their relaxation energy were off by a median factor of 10, and by up to 10⁵. The other 14 were off by a median factor of about 6,000, and by up to 10¹⁰ or more, nearly all too low, as were all 7 at attractive centres.", "barriers": "Missed. The cross-sections' own had a value for only 11, which missed by 0.02 eV on average, or as much as their size. Of the 16 classical barriers on the curves, 8 were under 0.1 eV, and the rest were 0.12 to 2.3 eV. So a high barrier or a small cross-section here doesn't show that the real capture is slow."}, "known_error": "A random sample, of 69 levels of 25 defects, was repeated in HSE06 in a cell about twice as large, at one k-point. In gaps over 2 eV the levels moved by 0.3% of the gap on average, the relaxation energies by 1.5% of their mean and the barriers by 5% of theirs. In narrower gaps those were 1.3%, 7% and 27%, the last mostly in a few cases. Cross-sections typically moved under twofold, but at worst by over 10⁵ (in Ge). By the later, fuller set of those repeats, about one in nine distances between the minima, and one in seven Huang–Rhys factors, moved by 10% or more. Searching 26 crossings in all coordinates changed their barriers by about 20% of their mean, and lowered 5 by over 0.1 eV. In a small cell, VASP's HSE06 repeated 172 sums of the two relaxation energies to 0.3% of their mean in the wider gaps, and to 0.5% in the narrower. In one more it ended in another electronic state, and was 55% higher. A barrier that rests on an extended curve is rough. Searching 61 defects again, with three times the random moves, found a lower state at 7 of their 183 stable charges (4%).", "definitions": "Q is the mass-weighted distance along the straight line from the higher charge's minimum (x = 0) to the lower's (x = 1). A charge's relaxation energy is its energy at the other's structure above its own minimum. Its phonon energy is from the cell's curvature along Q about that minimum, and its Huang–Rhys factor counts the phonons in its relaxation. A barrier on the curves is the least classical energy at which the two states meet, with the carrier at its band's edge. Tunnelling or a crossing off the line can make a real activation energy far lower, and a repulsive centre's field adds to it. Marcus's is (released − λ)²/4λ, for the mean relaxation energy λ, where the two are within twofold. A capture is inverted if it releases more than the final charge's relaxation energy. Light's energies are vertical ones, between the level and that band's edge. They're given where they lie in the gap and both charges keep the carrier on the defect, and don't show that it glows. A width is at half height, for a Gaussian. It takes one vibration along the line for all those in the cell, and so is narrower than they would give wherever soft and stiff ones both take part. A cross-section is for direct capture by many phonons alone, into one final structure, and is the coefficient over √(3kT/m), with the density-of-states mass. It leaves out capture through excited or hydrogen-like states, other vibrations, Auger capture and light, so a real one can be far larger. The carrier is taken to be in its band, though many oxides trap holes by themselves. A host's atom between the sites, with an empty site beside it, has sometimes just swung aside by about 1 Å, with its bonds whole. A small v is a vacancy.", "notes_with_values_in_HSE06_unless_they_name_another_method": ["Some of these results are doubtful; see the notes after them."], "band_gap_eV": {"HSE06": 5.77, "DD-r²SCAN": 6.95, "HISS": 6.62, "r²SCAN": 4.99}, "level_above_valence_band_eV": {"HSE06": 0.18, "DD-r²SCAN": 0.79, "HISS": 0.66}, "distance_between_the_minima_u½Å": {"HSE06": 2.27, "DD-r²SCAN": 2.43, "HISS": 2.52}, "longest_move_of_an_atom_Å": {"HSE06": 0.14, "DD-r²SCAN": 0.16, "HISS": 0.16}, "part_of_each_relaxation_energy_from_ions_beyond_the_cell_eV": 0.21, "states": [{"charge": 1, "net_spin_μB": 1, "structure_in_HSE06": "One C lies 0.67 Å from a 4-fold site of Si, with 3 N at 1.34 to 1.39 Å. One Hf lies 0.33 Å from a 4-fold site of Si, with 5 N at 1.99 to 2.57 Å. Those two atoms are 3.02 Å apart.", "relaxation_is_a_rough_one_from_an_extended_curve_in": "HSE06 and DD-r²SCAN", "relaxation_energy_eV": {"HSE06": 0.75, "DD-r²SCAN": 0.89, "HISS": 0.96}, "phonon_energy_meV": {"HSE06": 31, "DD-r²SCAN": 32, "HISS": 32}, "Huang_Rhys_factor": {"HSE06": 19.0, "DD-r²SCAN": 23.0, "HISS": 25.0}}, {"charge": 0, "net_spin_μB": 0, "structure_in_HSE06": "One C lies 0.66 Å from a 4-fold site of Si, with 3 N at 1.34 to 1.39 Å. One Hf lies 0.48 Å from a 4-fold site of Si, with 5 N at 2.00 to 2.37 Å. Those two atoms are 2.95 Å apart.", "relaxation_energy_eV": {"HSE06": 0.91, "DD-r²SCAN": 1.01, "HISS": 1.06}, "phonon_energy_meV": {"HSE06": 35, "DD-r²SCAN": 35, "HISS": 35}, "Huang_Rhys_factor": {"HSE06": 22.0, "DD-r²SCAN": 25.0, "HISS": 26.0}}], "electron_capture": {"reaction": "C_Si–Hf_Si(+1) + e⁻ → C_Si–Hf_Si(0)", "centre": "attractive", "energy_released_eV": {"HSE06": 5.59, "DD-r²SCAN": 6.16, "HISS": 5.96}, "barrier_on_the_curves_eV": {"HSE06": "over 2.5", "DD-r²SCAN": "over 2.5", "HISS": "over 2.5"}, "Marcus's_barrier_eV": {"HSE06": "over 2.5", "DD-r²SCAN": "over 2.5", "HISS": "over 2.5"}, "emitted_light_eV": {"HSE06": 4.68, "DD-r²SCAN": 5.16, "HISS": 4.91}, "its_width_at_0_K_eV": {"HSE06": 0.54, "DD-r²SCAN": 0.55, "HISS": 0.55}, "doubts_on_the_cross_section": "In HSE06 the capture releases over three times its relaxation energy, where one vibration gives far too little, and other routes usually take over. An attractive centre often captures much faster through its hydrogen-like states.", "direct_multiphonon_cross_section_at_300_K_cm²": {"HSE06": "under 1e-24", "DD-r²SCAN": "under 1e-24", "HISS": "under 1e-24"}, "in_HSE06": {"coupling_eV_per_u½Å": 0.028, "coupling_taken_at": "C_Si–Hf_Si(+1)", "Sommerfeld_factor_at_300_K": 14.0}}, "hole_capture": {"reaction": "C_Si–Hf_Si(0) + h⁺ → C_Si–Hf_Si(+1)", "centre": "neutral", "energy_released_eV": {"HSE06": 0.18, "DD-r²SCAN": 0.79, "HISS": 0.66}, "barrier_rests_on_an_extended_curve_in": "HSE06 and DD-r²SCAN", "barrier_on_the_curves_eV": {"DD-r²SCAN": 0.0, "HISS": 0.03}, "Marcus's_barrier_eV": {"HSE06": 0.13, "DD-r²SCAN": 0.01, "HISS": 0.03}, "absorbed_light_that_frees_the_carrier_eV": {"HSE06": 1.09, "DD-r²SCAN": 1.79, "HISS": 1.72}, "doubts_on_the_cross_section": "A value over 4.2e-14 cm² passes what s-wave scattering allows at 300 K, so it only shows that the capture is very fast.", "direct_multiphonon_cross_section_at_300_K_cm²": {"HSE06": 7.1e-16, "DD-r²SCAN": 4.7e-14, "HISS": 2.3e-14}, "its_range_among_the_hybrids_in_decades": 1.8, "in_HSE06": {"coupling_eV_per_u½Å": 0.061, "coupling_taken_at": "C_Si–Hf_Si(+1)", "Sommerfeld_factor_at_300_K": 1.0, "coefficient_at_300_K_cm³_per_s": 8.2e-09, "cross_section_cm²": {"150 K": 2.3e-16, "450 K": 1.2e-15}, "its_activation_energy_near_300_K_eV": 0.04}}, "agreement_between_methods": {"the_level_lies": {"in the gap's lower half": "HSE06, DD-r²SCAN and HISS"}, "the_lower_barrier_on_the_curves_is": {"the hole's": "HSE06, DD-r²SCAN and HISS"}, "the_electron's_capture_is": {"inverted": "HSE06, DD-r²SCAN and HISS"}, "the_hole's_capture_is": {"not inverted": "HSE06, DD-r²SCAN and HISS"}, "range_of_λ_among_the_hybrids_as_percent_of_its_mean": 19}, "atoms_in_HSE06": {"orbital_that_takes_the_carrier": "By Löwdin's projections at x = 0.5 and one k-point, which can make like atoms differ, it has 55% on N7 (mostly p), 9% on N8 (mostly p) and 8% on N9 (mostly p), and 10% on the half of the atoms that is furthest from the defect.", "bonds_and_near_distances_that_change_most_Å_from_+1_to_0": ["N7–Hf1 2.566 → 2.366", "N6–Hf1 2.053 → 2.144", "Si2–N7 1.742 → 1.693", "Si1–N7 1.741 → 1.694", "Si1–N11 1.722 → 1.757", "Si2–N10 1.722 → 1.757"], "columns": "atom | place at x = 0, in Å from the defect's middle | move to x = 1, in Å | moments at x = 0 and 1, in μB | Bader charges likewise", "nearest_atoms": ["C1 | -0.24 1.49 0.00 | -0.01 0.00 0.00 | 0.01 0.00 | 1.48 1.49", "Hf1 | 0.24 -1.49 0.00 | -0.13 0.06 0.00 | 0.00 0.00 | 2.51 2.52", "N1 | 0.67 0.50 0.00 | 0.02 0.02 0.00 | 0.00 0.00 | -1.76 -1.76", "N2 | -0.66 1.99 1.23 | 0.02 0.02 0.01 | 0.01 0.00 | -1.81 -1.82", "N3 | -0.66 1.99 -1.23 | 0.02 0.01 -0.01 | 0.01 0.00 | -1.81 -1.82", "N4 | -0.48 -2.30 -1.68 | 0.00 -0.02 -0.02 | 0.01 0.00 | -2.20 -2.21", "N5 | -0.48 -2.29 1.67 | 0.00 -0.02 0.01 | 0.01 0.00 | -2.20 -2.21", "N6 | 2.07 -2.41 0.00 | -0.04 0.03 0.00 | 0.00 0.00 | -2.21 -2.24", "N7 | -2.08 -0.38 0.00 | 0.09 0.06 0.00 | 0.64 0.00 | -1.74 -2.26", "Si1 | -2.96 -0.56 -1.48 | 0.07 -0.01 0.08 | 0.03 0.00 | 3.19 3.18", "Si2 | -2.97 -0.56 1.49 | 0.07 -0.01 -0.08 | 0.04 0.00 | 3.19 3.18", "N8 | -3.19 -2.26 -1.48 | -0.01 -0.02 -0.02 | 0.08 0.00 | -2.34 -2.40", "N9 | -3.20 -2.26 1.50 | 0.00 -0.01 0.02 | 0.07 0.00 | -2.35 -2.40", "N10 | -4.50 0.23 1.44 | 0.03 -0.02 -0.01 | 0.00 0.00 | -2.39 -2.39", "N11 | -4.50 0.23 -1.45 | 0.03 -0.02 0.01 | 0.00 0.00 | -2.39 -2.39"]}, "curves_in_HSE06": {"columns": "x | Q in u½Å | the cell's energy in eV above its own minimum, of C_Si–Hf_Si(+1) | of C_Si–Hf_Si(0). Brackets mark a point that the curve leaves out, as one charge's electrons are changing their state there or before it, and a dash one that wasn't obtained.", "points": ["-2.04 | -4.62 | 2.602 | 6.038", "-1.51 | -3.41 | 1.403 | 4.165", "-1.00 | -2.26 | 0.606 | 2.687", "-0.51 | -1.15 | 0.154 | 1.559", "0.00 | 0.00 | 0.000 | 0.699", "0.25 | 0.57 | 0.035 | 0.397", "0.50 | 1.13 | 0.130 | 0.178", "0.75 | 1.70 | (0.254) | 0.045", "1.00 | 2.27 | (0.344) | 0.000", "1.44 | 3.26 | (0.533) | 0.146", "1.89 | 4.28 | (0.993) | 0.611", "2.33 | 5.28 | (1.781) | 1.414", "2.78 | 6.29 | – | 2.619"]}, "host_crystal": {"primitive_cell_Å": ["0.0000 0.0000 -2.9061", "3.8027 -6.5865 0.0000", "-7.6055 0.0000 0.0000"], "supercell_matrix": [[0, 2, 1], [0, 1, -1], [-4, -1, 0]], "nearest_image_Å": 13.2, "means_over_directions_in_r²SCAN": {"optical_permittivity": 4.02, "static_permittivity": 7.75, "mean_longitudinal_optical_phonon_meV": 130}, "masses_of_one_band_and_valley_in_HSE06": {"electron": {"density_of_states": 0.71, "harmonic_mean": 0.47}, "hole": {"density_of_states": 1.0, "harmonic_mean": 0.96}}}, "notes_on_the_results": {"notes_with_values_in_HSE06_unless_they_name_another_method": ["This C_Si–Hf_Si(+1) lies 0.53 eV above the lowest that was found at that charge, and so is metastable. The level between the two charges' lowest states is at 0.71 eV from the valence band's edge.", "In r²SCAN a carrier spread over the cell on relaxing, so there are no values."]}, "run_times": ["HSE06 relaxation and search for lower electronic states in our DFT code, 4 runs (168 atoms): 19 to 30 s each on one H100.", "HSE06 in our DFT code: both charges' relaxations, the points of both curves, and the searches for lower electronic states (168 atoms): 168 s on one H100.", "HSE06 relaxation of the perfect supercell, and band edges in the primitive cell, in our DFT code (168 atoms): 27 s on one H200.", "HSE06 electron–phonon couplings with the band edges in our DFT code (168 atoms): 72 s on one H100.", "DD-r²SCAN in our DFT code: both charges' relaxations, the points of both curves, and the searches for lower electronic states (168 atoms): 172 s on one H100.", "DD-r²SCAN relaxation of the perfect supercell, and band edges in the primitive cell, in our DFT code (168 atoms): 17 s on one H200.", "HISS in our DFT code: both charges' relaxations, the points of both curves, and the searches for lower electronic states (168 atoms): 196 s on one H100.", "HISS relaxation of the perfect supercell, and band edges in the primitive cell, in our DFT code (168 atoms): 37 s on one H200.", "r²SCAN in our DFT code: both charges' relaxations, the points of both curves, and the searches for lower electronic states (168 atoms): 585 s on 32 vCPUs (AMD EPYC 9755).", "r²SCAN relaxation of the perfect supercell, and band edges in the primitive cell, in our DFT code (168 atoms): 12 s on 32 vCPUs (AMD EPYC)."]}